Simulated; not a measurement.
{"formula": "BaGe(PO4)2", "space_group": "C2/m", "property": "point defect", "of": {"defect": "interstitial H"}, "method": {"name": "DD-RSH-CAM supercell at one k-point, with the atoms held where r²SCAN left them after a search in PBEsol, and corrected for its size", "program": "VASP 6.6.1, with our DFT code for the band gap and the permittivities, and pydefect 0.10.1 for the correction", "known_error": "Hydrogen's levels were 0.13 eV from measured ones on average in eight semiconductors, though in wide gaps it came out deep where a shallow state is also seen."}, "notes": ["Charges from +1 to −1 were calculated, in a supercell of 96 atoms whose images lie 10.6 Å apart. There, at one mean-value k-point, away from Γ, VASP relaxed eleven defect structures with PBEsol, and then, with r²SCAN, the best at each charge that the defect held. A relaxation stops, often at its first step in the second functional, once it is predicted to gain under 4 meV more in the first or 8 meV in the second, and that gain is counted. One that runs out of steps may have up to 50 meV left. The size correction (after Kumagai and Oba) uses a static permittivity of 7.1 to 10.5 by axis.", "Only its likeliest places were calculated, so a lower one may have been missed. Only the nearest neighbours are listed, so longer bonds may be left out.", "In our tests on nine oxides of Zn, Cd or main-group metals, DD-RSH-CAM's gap was always wider than the measured one, by 0.7 eV on average. So this gap may be too wide, and levels may lie nearer one edge or both than is given.", "The remaining notes are on the crystal's structure and ground state.", "The gap in r²SCAN is typically 20 to 30% too narrow, by our tests."], "caution": "Some of these results are doubtful; see the notes after them.", "values": {"host_band_gap_eV": 9.09, "stable_charges": [1, -1], "transition_levels": [{"charges": "+1/-1", "above_valence_band_eV": 6.47, "below_conduction_band_eV": 2.62}]}, "structure": {"cell": {"a": 7.978, "b": 5.091, "c": 7.735, "beta": 95.07}, "sites": [["Ba", "2a", 0, 0, 0], ["Ge", "2c", 0, 0, 0.5], ["P", "4i", 0.3694, 0, 0.696], ["O", "4i", 0.2291, 0, 0.5493], ["O", "4i", 0.3174, 0, 0.8794], ["O", "8j", 0.0189, 0.253, 0.3244]], "relaxed_in": "r²SCAN", "starting_structure": "a measured one from the Crystallography Open Database"}, "ground_state": {"method": "r²SCAN", "program": "our DFT code", "energy_above_hull_meV_per_atom": 0, "magnetic_order": "none"}, "notes_on_the_results": {"notes": ["VASP then ran DD-RSH-CAM on three of the defect's structures and on the perfect cell, with the atoms held. Those are the states that were stable in r²SCAN or might become so, and the hybrid hasn't tested any other charge. The valence-band top is the perfect cell's highest level, moved by r²SCAN's step from its k-point to the true top, and the gap of 9.1 eV is DD-RSH-CAM's by our DFT code. DD-RSH-CAM's share of exact exchange falls from 100% at short range to 35% at long range, which is the inverse of the crystal's electronic permittivity, and is half way between at 0.3 Å.", "As the Fermi level rises through the gap, the defect's charge goes from +1 to −1. (+1/−1) lies 6.47 eV above the valence-band top and 2.62 eV below the conduction-band bottom. It takes more than one electron at once (negative U), and there the charge 0 lies 0.59 eV higher.", "Counting from the valence-band top, the study from r²SCAN's energies, in HSE06's gap of 6.5 eV, has (+1/−1) at 4.58 eV. That puts (+1/−1) 1.96 eV below HSE06's conduction-band bottom.", "At a charge of +1, it has 2 O at 1.18 to 1.23 Å. At a charge of −1, it has 1 P at 1.46 Å.", "At a charge of +1, DD-RSH-CAM leaves a force of 0.9 eV/Å, net of any in the perfect cell, on an atom, so that state might gain up to some tenths of an eV by relaxing."]}, "run_times": {"this_property": ["Our DFT code, r²SCAN DFPT permittivity and Born charges with their ground state (12 atoms, 64 k-points, further k-points of its own for the field's response): 10 s on 16 vCPUs (AMD EPYC).", "Our DFT code, RPA@r²SCAN dielectric matrix at one q-point with its ground state (12 atoms, 3 k-points, 653 empty bands, 150 eV screening cutoff): 10 s on 16 vCPUs (AMD EPYC).", "Our DFT code, DD-RSH-CAM single point (12 atoms, 36 k-points): 26 s on 16 vCPUs (AMD EPYC).", "Our DFT code, DD-RSH-CAM's screened stand-in single point with band energies (12 atoms, 36 k-points, bands at 2 k-points): 43 s on 16 vCPUs (AMD EPYC).", "Our DFT code, r²SCAN single point (12 atoms, 64 k-points): 8 s on 4 vCPUs (AMD EPYC).", "Our DFT code, HSE06 single point with band energies (12 atoms, 36 k-points, bands at 2 k-points): 40 s on 16 vCPUs (AMD EPYC).", "Our DFT code, r²SCAN single point with band energies (12 atoms, 147 k-points, bands at 4 k-points): 11 s on 4 vCPUs (AMD EPYC).", "Our DFT code, r²SCAN DFPT Γ-point phonons, permittivity and Born charges with their ground state (12 atoms, 64 k-points, further k-points of its own for the field's response): 19 s on 16 vCPUs (AMD EPYC).", "pydefect, finite-size charge corrections, 14 runs: 2 to 4 s each on 4 vCPUs, summing to 36 s.", "Its runs, timed or not, include those on the perfect crystal, and the semilocal search for the defect's structures."]}}